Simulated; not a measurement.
{"formula": "K3Mn2SnCl9", "space_group": "P-3m1", "property": "Bader charges", "method": {"name": "r²SCAN+U+rVV10 (U = 1.7 eV on Mn), with Bader's analysis of the density", "program": "our DFT code", "known_error": "In our tests on over 100 crystals, our DFT code's and VASP's mean charges of an element differed by 0.01 e in the median, and by about 0.3 e at most, in perchlorates, where our DFT code's match a calculation with all the electrons."}, "notes": ["A Bader charge is not an oxidation state: in a salt it's usually smaller, and in an alloy it also counts how the atoms share the space.", "Our own script averages the atoms' charges, and gives any maximum of the density on a bond between two like atoms of a non-metal or metalloid to those atoms.", "The values leave out spin–orbit coupling.", "The remaining notes are on the crystal's structure and ground state.", "In our tests on five chlorides and bromides, the gap in r²SCAN with a U was up to 1.5 eV too narrow.", "With spin–orbit coupling a gap in r²SCAN+U+rVV10 is usually too narrow, so it needn't be nearer the real one than the gap without.", "r²SCAN+U+rVV10 can choose the wrong magnetic order, or give one to a crystal that really has none."], "caution": "The crystal's structure or ground state is in some doubt; see the notes after the results.", "structure": {"cell": {"a": 7.202, "c": 9.226}, "sites": [["K", "1a", 0, 0, 0], ["K", "2d", "1/3", "2/3", 0.2884], ["Mn", "2d", "1/3", "2/3", 0.8428], ["Sn", "1b", 0, 0, 0.5], ["Cl", "3e", 0.5, 0, 0], ["Cl", "6i", 0.1704, 0.8296, 0.6895]], "relaxed_in": "r²SCAN+U+rVV10 (U = 1.7 eV on Mn)", "starting_structure": "a calculated one from the Alexandria database"}, "values": {"mean_charges_e": {"K": 0.9, "Mn": 1.45, "Sn": 1.37, "Cl": -0.78}, "mean_basin_volumes_Å3": {"K": 24.1, "Mn": 10.9, "Sn": 20.7, "Cl": 32.8}}, "ground_state": {"method": "r²SCAN+U+rVV10", "program": "our DFT code", "energy_above_hull_meV_per_atom": 63, "magnetic_order": "antiferromagnetic"}, "notes_on_the_results": {"notes": ["The remaining notes are on the crystal's structure and ground state.", "In rougher runs, whose k-points may differ, another magnetic order lies only 2.8 meV per Mn above the one that is given, and has a gap in r²SCAN+U+rVV10 that is about 0.3 eV narrower."]}, "run_times": {"this_property": ["Our DFT code, r²SCAN+U+rVV10 single point with Bader charges (15 atoms, 100 k-points, spin-polarised): 40 s on 16 vCPUs (Intel Xeon)."]}}